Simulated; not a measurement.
{"formula": "CrTeS", "space_group": "P3m1", "property": "lattice thermal conductivity", "of": {"temperature_K": 300}, "method": {"name": "the phonons' Boltzmann equation with three-phonon, four-phonon and isotope scattering but none by electrons or spins, and wave-like tunnelling between branches, on forces from r²SCAN+rVV10", "program": "The DFT code, phono3py 4.13 and FourPhonon 1.3, with our own scripts for the force constants", "known_error": "In our test on six metals, against the lattice's part in published calculations that have the electrons' scattering, three came within 15% and three were about 2 to 4 times too high, and four carbides and nitrides that we checked for their high values were 4 to 9 times too high."}, "notes": ["Te and S are ordered here on sites with like surroundings, over which a real sample may mix them at random. The conductivity is the ordered model's. Scattering by disorder is left out, so the disordered alloy's may be several times lower, above all where it mixes unlike masses.", "The conductivity is a mean over directions, for the perfect lattice as it is at 0 K, whether or not that survives to this temperature.", "The force constants were fitted to the forces in 128 randomly displaced supercells, without the long-range forces of Born charges, which need a gap.", "Across weak bonds the value is the least sure: in three layered crystals, other random supercells moved it by 11 to 24%, and the ratio of the best direction to the worst by up to 37%.", "The forces are those of the ferromagnetic state that was calculated, at 0 K. Heat that the spins carry is left out, and so is their scattering of phonons. That scattering would lower the lattice's part, above all where the spins are disordered.", "The strongest bonds set the cubic forces' share, which says little of a loosely held atom.", "The carriers' medians are weighted by the heat that each mode carries, and that of the free path needn't be the product of the other two. These medians follow whichever modes still carry the heat, so more scattering can raise them.", "The carriers' speed along a direction is only its part that way, and the figures that name no direction are of the mean.", "Branches are counted from the lowest at each wavevector.", "The phonons' mesh has 5,733 wavevectors, and a listed mode's share of the heat is that of all its equivalent wavevectors together. The modes nearest Γ also stand for the longer waves that the mesh misses, so their shares, and those of the lowest frequencies, depend on the mesh.", "Tunnelling between branches is in the conductivity, and is left out of the shares of the heat and of the medians.", "The grains' walls are taken to scatter every phonon. The values by axis within one grain include tunnelling.", "The heat capacity and the diffusivity too are the vibrations' alone.", "The supercells' electrons are smeared by 0.2 eV, which weakens any anomaly that comes from the Fermi surface.", "Wavevectors q are in the reciprocal axes of the conventional cell.", "The values leave out spin–orbit coupling.", "The remaining notes are on the crystal's structure and ground state.", "Without a U, r²SCAN+rVV10 can turn an insulating sulfide or selenide with moments into a metal, as r²SCAN did GaV₄S₈ in our tests, though most such metals had no gap in HSE06 either.", "r²SCAN+rVV10 can give a metal moments that are too large, or that the real one lacks, and can choose the wrong order.", "r²SCAN's large moments on Cr made several metals' volumes over 5% too large in our tests."], "caution": "Some of these results are doubtful; see the notes after them.", "values": {"conductivity_W_per_m_K": 4.9, "conductivity_by_axis_W_per_m_K": {"a": 6.7, "b": 6.7, "c": 1.3}, "isotopically_pure_conductivity_W_per_m_K": 5.0, "conductivity_in_100_nm_grains_W_per_m_K": 3.5, "conductivity_by_axis_within_one_100_nm_grain_W_per_m_K": {"a": 4.9, "b": 4.9, "c": 0.66}, "frequency_below_which_heat_is_carried_in_100_nm_grains_cm-1": {"50%": 53, "90%": 92}, "percent_of_heat_by_the_lowest_three_branches_in_100_nm_grains": 92, "lattice_thermal_diffusivity_mm2_per_s": 2.8, "isochoric_heat_capacity_MJ_per_m3_K": 1.74, "heat_carriers": {"median_free_path_nm": 33, "median_speed_km_per_s": 1.9, "median_lifetime_ps": 13, "percent_of_heat_capacity_that_carries_half_the_heat": 2.7}, "heat_carriers_along_the_best_direction": {"median_speed_km_per_s": 1.6, "median_lifetime_ps": 12, "percent_of_heat_capacity_that_carries_half_the_heat": 2.0}, "heat_carriers_along_the_worst_direction": {"median_speed_km_per_s": 1.2, "median_lifetime_ps": 39, "percent_of_heat_capacity_that_carries_half_the_heat": 0.17}, "frequency_below_which_heat_is_carried_cm-1": {"50%": 43, "90%": 82}, "percent_of_heat_by_frequency_cm-1": {"0 to 20": 10, "20 to 40": 34, "40 to 60": 26, "60 to 80": 18, "80 to 100": 5, "100 to 120": 0, "120 to 140": 2, "over 140": 4}, "percent_of_heat_by_branch": {"1": 30, "2": 30, "3": 34, "4": 2, "5": 3, "6": 1, "7 to 9": 1}, "modes_that_carry_the_most_heat": [{"branch": 3, "at": "q = (1/21, 0, 0)", "equivalent_wavevectors": 6, "frequency_cm-1": 21, "speed_km_per_s": 4.0, "lifetime_ps": 70, "percent_of_heat": 3.4}, {"branch": 3, "at": "q = (1/21, 0, 1/13)", "equivalent_wavevectors": 6, "frequency_cm-1": 22, "speed_km_per_s": 3.6, "lifetime_ps": 84, "percent_of_heat": 2.8}, {"branch": 3, "at": "q = (0, 0, 1/13)", "equivalent_wavevectors": 2, "frequency_cm-1": 11, "speed_km_per_s": 2.6, "lifetime_ps": 390, "percent_of_heat": 2.1}, {"branch": 3, "at": "q = (1/21, 1/21, 1/13)", "equivalent_wavevectors": 12, "frequency_cm-1": 37, "speed_km_per_s": 3.6, "lifetime_ps": 30, "percent_of_heat": 1.6}, {"branch": 3, "at": "q = (0, 1/21, 1/13)", "equivalent_wavevectors": 6, "frequency_cm-1": 24, "speed_km_per_s": 3.7, "lifetime_ps": 46, "percent_of_heat": 1.6}, {"branch": 3, "at": "q = (1/21, 1/21, 0)", "equivalent_wavevectors": 6, "frequency_cm-1": 36, "speed_km_per_s": 3.8, "lifetime_ps": 35, "percent_of_heat": 1.1}, {"branch": 3, "at": "q = (1/21, 1/21, 2/13)", "equivalent_wavevectors": 12, "frequency_cm-1": 39, "speed_km_per_s": 3.3, "lifetime_ps": 26, "percent_of_heat": 1.0}, {"branch": 2, "at": "q = (1/21, 0, 0)", "equivalent_wavevectors": 6, "frequency_cm-1": 11, "speed_km_per_s": 2.1, "lifetime_ps": 58, "percent_of_heat": 0.8}], "heat_capacity_weighted_anharmonic_linewidth_percent_of_frequency": 1.9, "cubic_forces_at_classical_thermal_displacements_percent_of_harmonic": 19, "four_phonon_percent_of_heat_carrying_phonons_scattering": 6, "tunnelling_percent_of_conductivity": 1}, "structure": {"cell": {"a": 3.476, "c": 6.317}, "sites": [["Cr", "1a", 0, 0, 0], ["Te", "1b", "1/3", "2/3", 0.304], ["S", "1c", "2/3", "1/3", 0.8152]], "relaxed_in": "r²SCAN+rVV10", "starting_structure": "a calculated one from the Alexandria database"}, "ground_state": {"method": "r²SCAN+rVV10", "program": "dft", "energy_above_hull_meV_per_atom": 114, "magnetic_order": "ferromagnetic"}, "notes_on_the_results": {"notes": ["In r²SCAN+rVV10 the crystal has no gap, or one of under 0.1 eV. Heat that electrons carry, which is most of a good metal's, is left out, and so is their scattering of phonons. In our test, InAs, InSb and black phosphorus, whose calculated gaps are under 0.1 eV, came within 13% of their measured conductivities. Cu, TiC and θ-TaN came within 15% of the lattice's part in published calculations that have that scattering, but W was 4 times as high. Al was about 2 to 3.5 times as high as published even without it. TiN, HfN, TaC and NbC, which were checked for their high values, were 4 to 9 times as high as published lattice parts.", "The conductivity would be 10% higher without four-phonon scattering, and 15% lower in the relaxation-time approximation.", "Our own correction for the longest sound waves, which phono3py's mesh samples poorly, gives 6% of the conductivity.", "By the fitted force constants, the lowest optical mode at Γ is 115 cm⁻¹, moving the atoms mostly perpendicular to c, with 40% of its kinetic energy on Te, 37% on Cr and 24% on S; and the lowest mode of the waves that double the cell, at A, is 22 cm⁻¹, moving the atoms mostly perpendicular to c, with 61% of its kinetic energy on Te, 24% on Cr and 14% on S. Under 40 cm⁻¹ the fit can be off by tens of cm⁻¹, and can hide a weak instability. A mode can be low because its atoms are heavy, so these shares needn't show which atom is held most loosely.", "A separate calculation of its harmonic spectrum, by frozen waves, found no imaginary mode at its own wavevectors."]}, "run_times": {"this_property": ["Drawing of randomly displaced supercells: 1 s on 4 vCPUs (Intel Xeon).", "r²SCAN+rVV10 single point, 132 runs (spin-polarised): from 11 s (18 atoms, 32 k-points) to 69 s (30 atoms, 3×3×3 k-mesh) on 16 vCPUs, summing to 60 min.", "phono3py and FourPhonon, phonon Boltzmann transport with three-phonon scattering and randomly sampled four-phonon processes, after a fit of force constants to given forces (3 atoms, 5,733 three-phonon q-points): 4.7 min on 16 vCPUs (Intel Xeon).", "Together these used 17 vCPU-hours."]}}